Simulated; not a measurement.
{"material": "amorphous SiO₂/largely crystalline HfO₂ with an oxide layer of 75% Ce and 25% Ta", "family": "dipole layers between amorphous silica and largely crystalline hafnia", "design": {"dopant": "Ce", "codopant": "Ta", "share": 25}, "added_cations_1e14_per_cm2": {"Ce": 5.44, "Ta": 1.81}, "method": "Learned potentials made this structure. NEP89 quenched the two films, and PET-MAD relaxed them, and then, with every mass set to 25 u, melted the middle of the stack at 5000 K, held it at 3200 K for 4.5 ps, cooled it to 1400 K in 9 ps and then to 100 K, and relaxed it. r²SCAN at 500 eV (PAW, Γ point, dipole correction) then relaxed it for up to 12 steps, towards 0.12 eV/Å. Atoms tagged 0 stayed where the potentials put them, and those tagged 2 moved as one body. The undoped stacks' and crystalline oxides' values were calculated beforehand in the DFT code, with the same PAW files. A threshold shift is the vacuum step of a blank, which is the same stack with a layer of HfO₂, less this stack's.", "check_against_measurements": "This method missed its check: for six elements, differences between mean shifts were 0.32 V off, where 0.25 was allowed and predicting no change gives 0.44. That supports a large change's direction, and not its size. The other quantities are unchecked. No measured shift was compared for Ce.", "limits": "There is no silicon channel, gate metal or fixed charge, and the layer was put at the interface by hand. The potentials have no explicit long-range electrostatics. PET-MAD's energies favour large dipoles more than r²SCAN's do, so it probably exaggerates differences between layers. The slab's free faces can set its gap. The melt's height is fixed by an assumed volume for each oxide, which the added thickness mostly repeats.", "note": "This is one small glass. Its step scatters from glass to glass by 0.6 to 1.2 V, depending on the layer, so only the mean of many is a prediction. A state's shares are as the DFT code divides it among the atoms, and another division would give other shares.", "zero_of_the_shifts": "The blank only adds HfO₂ to HfO₂, which should shift nothing, yet its vacuum step lies 0.26 ± 0.05 V from that of the stack with no layer, for an unknown cause. So the zero of these shifts is unsure by about that much, and those from the blank were mostly more negative than the measured ones.", "threshold_shift_of_all_cells_V": {"mean": -0.373, "standard_error": 0.055, "cells": 120, "mean_from_the_stack_with_no_layer": -0.098}, "left_out_of_the_mean_because": "the gap was under 0.2 eV", "r2SCAN": {"vacuum_step_hafnia_less_silica_eV": -1.74, "slab_gap_eV": 0.182, "highest_filled_state_shares": {"O": 0.65, "Si": 0.01, "Hf": 0.0, "Ce": 0.34, "Ta": 0.0}, "lowest_empty_state_shares": {"O": 0.04, "Si": 0.0, "Hf": 0.0, "Ce": 0.96, "Ta": 0.0}, "threshold_shift_V": 0.113, "largest_force_left_eV_per_angstrom": 0.085, "dopants": {"Ce": {"effective_coordination_number": 4.29, "oxygen_bond_angstrom": 2.165, "share_of_its_oxygens_on_Si": 0.46, "share_of_its_oxygens_on_Hf": 0.46}, "Ta": {"effective_coordination_number": 5.41, "oxygen_bond_angstrom": 1.949, "share_of_its_oxygens_on_Si": 0.3, "share_of_its_oxygens_on_Hf": 0.4}}, "Si_O_Si_bridges": 39, "oxygens_on_one_Si": 18, "O_O_bonds": 0}, "structure_from_the_learned_potentials": {"cell_angstrom": [10.5, 10.5, 30.0], "elements": "O O O Si O Si Si Si O O O O O O Si O Si Si O O O O O O Si O Si O O Si Si Si O Si O O O Si Si O O O O O O O O Si O O O Si O Si O O O O O O Si O Si O Si O Si O Si O Si O O O O O O O Hf O O O O O O Hf Hf Hf O Hf O Hf O O Hf O O O O O O O O O O Hf O O Hf O O O O Hf O Hf Hf O O O O Hf O Hf O O Hf O O O Hf Hf O O Hf Hf Hf Hf O Hf Hf O O Hf O O Ce O Ce Ce O O Ce O O O O O O O Ta O O Ce O Ce Ta O O", "tags": "1010001111111110011110001100010101011111001110111010111000000010011100001121121121221222111112221212112112221122111122222121122111112122222122211111111111111111111111111", "positions_angstrom": [[5.119, 10.043, 12.428], [4.009, 0.845, 5.898], [9.187, 1.899, 12.823], [4.506, 9.771, 6.012], [3.148, 3.468, 6.365], [2.521, 4.906, 6.961], [3.746, 5.062, 9.852], [9.243, 2.931, 9.424], [7.398, 0.686, 11.64], [4.608, 5.131, 12.985], [1.781, 2.541, 12.25], [4.6, 7.87, 17.22], [2.81, 5.805, 10.909], [5.349, 7.564, 11.623], [7.843, 2.251, 12.042], [4.399, 2.02, 8.258], [7.486, 9.611, 6.204], [3.884, 1.987, 9.807], [9.926, 0.551, 17.172], [2.541, 1.163, 10.165], [1.241, 8.047, 10.046], [7.993, 0.663, 6.063], [10.472, 0.589, 6.447], [8.596, 8.468, 5.79], [5.878, 0.243, 11.213], [7.562, 6.65, 10.763], [9.773, 7.464, 6.346], [3.448, 8.718, 5.301], [9.188, 4.302, 8.475], [0.836, 8.488, 15.297], [3.411, 1.947, 6.96], [8.712, 7.618, 11.36], [0.634, 7.739, 5.456], [1.202, 1.629, 11.026], [2.069, 1.305, 7.618], [2.003, 9.487, 15.842], [1.392, 5.398, 13.174], [4.846, 8.475, 12.857], [1.321, 5.476, 14.784], [8.133, 3.04, 10.636], [2.666, 6.396, 6.253], [0.243, 10.16, 8.843], [8.264, 8.669, 12.562], [3.539, 3.498, 10.279], [8.878, 2.58, 15.703], [9.349, 5.873, 6.273], [5.914, 9.811, 9.927], [3.408, 3.408, 15.872], [9.15, 8.671, 10.193], [8.902, 1.745, 8.341], [5.103, 1.593, 10.788], [9.834, 4.478, 6.986], [5.319, 5.3, 10.155], [6.144, 2.827, 14.593], [0.185, 2.546, 10.094], [1.863, 9.152, 7.141], [10.144, 7.732, 7.922], [6.03, 9.548, 5.431], [9.42, 3.087, 6.181], [0.948, 4.583, 7.135], [9.185, 1.55, 6.741], [3.348, 5.159, 8.319], [5.992, 6.741, 10.406], [7.209, 9.273, 7.767], [2.166, 7.961, 6.027], [6.649, 2.815, 13.009], [10.473, 8.616, 9.249], [6.485, 1.448, 15.378], [1.078, 0.036, 7.503], [4.611, 9.432, 7.61], [5.838, 8.989, 8.565], [5.655, 7.423, 8.953], [1.516, 7.022, 15.167], [8.252, 6.261, 15.097], [1.535, 4.281, 24.646], [5.742, 5.966, 19.034], [8.658, 6.422, 19.748], [3.974, 0.772, 24.696], [9.526, 0.696, 19.278], [8.075, 4.028, 20.425], [1.57, 2.534, 22.69], [10.477, 2.585, 19.159], [1.534, 0.781, 24.643], [6.787, 7.775, 24.647], [0.354, 0.751, 21.019], [5.412, 4.275, 23.173], [0.164, 4.277, 23.171], [8.08, 6.024, 24.271], [0.421, 4.349, 21.054], [6.797, 2.472, 20.556], [3.081, 7.775, 20.879], [1.886, 6.06, 20.539], [3.232, 6.145, 18.993], [3.977, 4.274, 24.697], [5.411, 0.773, 23.174], [9.225, 0.776, 24.699], [2.936, 0.775, 20.915], [1.572, 9.525, 22.689], [0.594, 9.75, 18.972], [9.228, 4.276, 24.696], [8.799, 10.427, 14.702], [0.511, 7.779, 20.896], [9.543, 2.528, 22.881], [5.33, 2.523, 19.186], [5.706, 8.352, 14.251], [8.078, 9.523, 24.272], [9.548, 9.529, 22.883], [4.295, 2.523, 22.883], [6.94, 9.675, 20.572], [2.54, 1.908, 18.782], [6.822, 6.026, 22.688], [9.546, 6.026, 22.877], [8.116, 0.926, 20.765], [4.378, 4.417, 19.088], [5.99, 7.774, 20.925], [9.716, 4.487, 19.364], [8.077, 2.526, 24.274], [4.297, 9.522, 22.881], [6.823, 9.52, 22.69], [6.786, 4.278, 24.644], [1.536, 7.774, 24.64], [4.253, 0.742, 19.308], [1.573, 6.022, 22.684], [4.444, 7.794, 19.245], [0.61, 5.92, 18.907], [4.297, 6.023, 22.881], [0.161, 0.779, 23.173], [5.607, 0.746, 21.049], [3.13, 9.463, 19.013], [5.628, 4.28, 21.044], [1.85, 9.494, 20.613], [1.628, 2.44, 20.54], [9.228, 7.774, 24.693], [7.825, 1.454, 18.222], [0.164, 7.775, 23.168], [5.415, 7.773, 23.174], [2.828, 6.023, 24.269], [2.827, 2.525, 24.272], [3.977, 7.773, 24.697], [6.954, 5.872, 20.59], [2.828, 9.522, 24.271], [6.82, 2.524, 22.691], [6.784, 0.774, 24.644], [9.489, 10.385, 12.817], [2.877, 4.118, 20.449], [5.646, 9.632, 19.069], [8.041, 8.266, 14.91], [4.084, 3.882, 17.222], [9.962, 7.822, 18.662], [1.558, 7.347, 12.022], [4.09, 0.616, 17.187], [0.518, 0.29, 11.62], [4.886, 9.496, 16.155], [8.687, 4.708, 17.615], [4.49, 2.928, 14.69], [6.811, 4.099, 15.306], [2.692, 4.695, 15.175], [7.193, 9.595, 16.486], [0.254, 8.917, 13.814], [2.237, 2.305, 15.891], [8.653, 4.482, 15.812], [3.265, 8.268, 13.029], [10.073, 8.264, 16.342], [1.714, 0.71, 17.135], [9.965, 6.775, 11.861], [3.225, 4.001, 12.707], [8.155, 0.933, 16.38], [0.012, 4.793, 15.395], [8.528, 9.283, 19.411]]}, "structure_after_r2SCAN": {"cell_angstrom": [10.5, 10.5, 30.0], "elements": "O O O Si O Si Si Si O O O O O O Si O Si Si O O O O O O Si O Si O O Si Si Si O Si O O O Si Si O O O O O O O O Si O O O Si O Si O O O O O O Si O Si O Si O Si O Si O Si O O O O O O O Hf O O O O O O Hf Hf Hf O Hf O Hf O O Hf O O O O O O O O O O Hf O O Hf O O O O Hf O Hf Hf O O O O Hf O Hf O O Hf O O O Hf Hf O O Hf Hf Hf Hf O Hf Hf O O Hf O O Ce O Ce Ce O O Ce O O O O O O O Ta O O Ce O Ce Ta O O", "tags": "1010001111111110011110001100010101011111001110111010111000000010011100001121121121221222111112221212112112221122111122222121122111112122222122211111111111111111111111111", "positions_angstrom": [[5.101, 10.015, 12.444], [4.009, 0.845, 5.898], [9.034, 1.952, 12.948], [4.506, 9.771, 6.012], [3.148, 3.468, 6.365], [2.521, 4.906, 6.961], [3.741, 5.046, 9.844], [9.227, 2.929, 9.432], [7.353, 0.696, 11.64], [4.508, 5.262, 13.2], [1.78, 2.453, 12.297], [4.348, 7.474, 17.231], [2.826, 5.843, 10.873], [5.178, 7.57, 11.57], [7.748, 2.268, 12.054], [4.399, 2.02, 8.258], [7.486, 9.611, 6.204], [3.825, 1.963, 9.799], [9.606, 0.308, 17.258], [2.478, 1.143, 10.161], [1.176, 8.036, 10.092], [7.993, 0.663, 6.063], [10.472, 0.589, 6.447], [8.596, 8.468, 5.79], [5.838, 0.228, 11.218], [7.484, 6.695, 10.868], [9.773, 7.464, 6.346], [3.448, 8.718, 5.301], [9.188, 4.302, 8.475], [0.659, 8.271, 15.291], [3.411, 1.947, 6.96], [8.66, 7.676, 11.397], [0.634, 7.739, 5.456], [1.159, 1.626, 11.072], [2.069, 1.305, 7.618], [1.906, 9.126, 15.915], [1.329, 5.225, 12.967], [4.766, 8.452, 12.847], [1.058, 5.231, 14.543], [8.098, 3.03, 10.644], [2.666, 6.396, 6.253], [0.243, 10.16, 8.843], [8.177, 8.746, 12.571], [3.505, 3.486, 10.253], [8.606, 2.525, 16.064], [9.349, 5.873, 6.273], [5.909, 9.796, 9.935], [3.125, 3.145, 15.811], [9.097, 8.646, 10.169], [8.902, 1.745, 8.341], [5.03, 1.556, 10.795], [9.834, 4.478, 6.986], [5.312, 5.279, 10.178], [5.961, 2.761, 14.562], [0.159, 2.559, 10.119], [1.863, 9.152, 7.141], [10.144, 7.732, 7.922], [6.03, 9.548, 5.431], [9.42, 3.087, 6.181], [0.948, 4.583, 7.135], [9.185, 1.55, 6.741], [3.348, 5.159, 8.319], [5.937, 6.747, 10.418], [7.209, 9.273, 7.767], [2.166, 7.961, 6.027], [6.468, 2.766, 12.978], [10.439, 8.622, 9.253], [6.316, 1.412, 15.381], [1.078, 0.036, 7.503], [4.611, 9.432, 7.61], [5.838, 8.989, 8.565], [5.655, 7.423, 8.953], [1.225, 6.79, 14.946], [7.937, 6.295, 15.46], [1.265, 3.891, 24.655], [5.497, 5.572, 19.026], [8.428, 6.077, 19.904], [3.704, 0.382, 24.705], [9.254, 0.322, 19.345], [7.774, 3.642, 20.322], [1.3, 2.144, 22.698], [10.204, 2.228, 19.212], [1.264, 0.391, 24.651], [6.517, 7.385, 24.656], [0.085, 0.363, 21.034], [5.142, 3.885, 23.182], [-0.107, 3.888, 23.179], [7.81, 5.634, 24.279], [0.149, 3.996, 21.067], [6.54, 2.052, 20.477], [2.814, 7.41, 20.902], [1.63, 5.692, 20.566], [2.979, 5.772, 19.031], [3.707, 3.884, 24.706], [5.141, 0.383, 23.182], [8.954, 0.387, 24.707], [2.661, 0.399, 20.909], [1.302, 9.136, 22.697], [0.302, 9.372, 18.976], [8.957, 3.886, 24.705], [8.595, 10.439, 14.793], [0.238, 7.415, 20.909], [9.273, 2.139, 22.889], [5.002, 2.135, 19.174], [5.648, 8.244, 14.218], [7.808, 9.134, 24.281], [9.278, 9.139, 22.892], [4.025, 2.134, 22.892], [6.664, 9.281, 20.588], [2.234, 1.507, 18.777], [6.552, 5.636, 22.696], [9.276, 5.636, 22.886], [7.848, 0.504, 20.841], [4.106, 4.043, 19.08], [5.7, 7.378, 20.939], [9.465, 4.126, 19.378], [7.807, 2.136, 24.282], [4.027, 9.133, 22.889], [6.553, 9.13, 22.698], [6.516, 3.888, 24.652], [1.266, 7.384, 24.649], [3.979, 0.337, 19.298], [1.303, 5.632, 22.693], [4.183, 7.412, 19.261], [0.375, 5.59, 18.948], [4.027, 5.634, 22.889], [-0.109, 0.389, 23.182], [5.333, 0.358, 21.038], [2.848, 9.066, 19.016], [5.36, 3.876, 21.041], [1.572, 9.115, 20.614], [1.362, 2.07, 20.551], [8.958, 7.384, 24.702], [7.502, 1.211, 18.404], [-0.106, 7.385, 23.177], [5.145, 7.383, 23.182], [2.558, 5.633, 24.278], [2.556, 2.135, 24.28], [3.706, 7.383, 24.706], [6.676, 5.471, 20.602], [2.558, 9.132, 24.28], [6.55, 2.134, 22.699], [6.514, 0.384, 24.652], [9.39, 10.446, 12.898], [2.598, 3.729, 20.442], [5.374, 9.237, 19.088], [7.886, 8.262, 14.922], [3.747, 3.595, 17.2], [9.665, 7.428, 18.674], [1.551, 7.267, 12.024], [3.832, 0.213, 17.186], [0.359, 0.312, 11.628], [4.491, 9.068, 16.093], [8.684, 4.758, 17.607], [4.307, 2.823, 14.671], [6.636, 4.046, 15.249], [2.308, 4.389, 15.142], [6.881, 9.48, 16.457], [0.102, 8.965, 13.921], [2.06, 1.936, 15.85], [8.436, 4.433, 15.816], [3.203, 8.312, 13.17], [9.945, 8.076, 16.374], [1.416, 0.393, 17.122], [9.897, 6.87, 11.995], [3.3, 3.992, 12.68], [7.846, 0.808, 16.476], [-0.362, 4.628, 14.981], [8.242, 8.912, 19.391]]}, "run_times": ["melt and quench of 2 cells with the learned potential PET-MAD, 64 runs (169 atoms): 2,068 to 5,326 s each on 4 vCPUs (AMD EPYC, Intel Xeon).", "r²SCAN relaxation, 127 runs (169 atoms): 461 to 5,617 s each on 16 vCPUs (AMD EPYC, Intel Xeon).", "HSE06 single point, 4 runs (169 atoms): 771 to 1,297 s each on 16 vCPUs (AMD EPYC, Intel Xeon)."]}